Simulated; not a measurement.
{"formula": "Li2OsO5", "space_group": "Cc", "property": "refractive index and optical absorption", "method": {"name": "r²SCAN by independent particles, moved to HSE06's gap, without excitons, local fields, phonons or spin–orbit coupling", "program": "dft", "known_error": "In our tests on 54 crystals with direct gaps over 1.2 eV, it missed the refractive index measured below the gap by 3% on average, while Abbe numbers were about a quarter too high, and absorption near the edge was often only half the measured."}, "notes": ["If p, d or f levels of Os form a band edge, spin–orbit coupling mixes them, which can brighten a weak or forbidden transition, though not one that parity forbids.", "The onsets share the error of HSE06's gap. In our tests on 13 compounds of Ru, Rh or Os without moments, to which it gave under 2.3 eV, HSE06's gap was always wider than the measured one, by 0.35 eV on average.", "Coordinates of k are in the reciprocal axes of the conventional cell.", "The remaining notes are on the crystal's structure and ground state.", "The gap in r²SCAN is typically 20 to 30% too narrow, by our tests."], "caution": "Some of these results are doubtful; see the notes after them.", "structure": {"cell": {"a": 10.043, "b": 5.123, "c": 8.073, "beta": 115.29}, "sites": [["Li", "4a", 0, 0.0598, 0], ["Li", "4a", 0.1662, 0.3577, 0.3954], ["Os", "4a", 0.3764, 0.0623, 0.1886], ["O", "4a", 0.048, 0.3486, 0.8792], ["O", "4a", 0.2037, 0.1046, 0.5906], ["O", "4a", 0.2963, 0.2932, 0.2843], ["O", "4a", 0.3827, 0.2228, 0.0039], ["O", "4a", 0.4669, 0.2429, 0.6956]], "relaxed_in": "r²SCAN", "starting_structure": "a calculated one from the Alexandria database"}, "values": {"refractive_index_at_long_wavelengths": 2.23, "electronic_permittivity": 4.99, "refractive_index_at_589_nm": 2.38, "refractive_index_at_589_nm_by_polarisation": {"along c": 2.25, "along b": 2.38, "perpendicular to the bc plane": 2.51}, "birefringence_at_long_wavelengths": 0.194, "birefringence_at_589_nm": 0.252, "abbe_number": 9.9, "onset_of_direct_absorption_at_1_per_μm_eV": 2.99, "onset_above_band_gap_eV": 0.12, "onset_of_direct_absorption_at_10_per_μm_eV": 3.18, "direct_absorption_at_589_nm_per_μm": 0, "efficiency_of_an_ideal_solar_cell_0.5_μm_thick_by_direct_absorption_percent": 4.2}, "ground_state": {"method": "r²SCAN", "program": "dft", "energy_above_hull_meV_per_atom": 25, "magnetic_order": "none"}, "notes_on_the_results": {"notes": ["Every transition is moved up by 1.05 eV, which makes the least direct gap 2.99 eV, as in HSE06. The band gap in HSE06 is 2.87 eV, and without phonons nothing is absorbed between the two.", "The transition across r²SCAN's least direct gap, at a point near k = (0.68, 0.31, 0.21), is weak: its Kane energy 2|p|²/m is 0.02 eV, as a mean over polarisations. The first transition at that point whose mean Kane energy is 1 eV or more lies 2.27 eV higher.", "The polarisations' onsets lie close together: their spread, from where one reaches 1 per μm to where all do, is 0.01 eV.", "Up to 10 eV, the mean ε₂, smoothed by 0.1 eV, has 5 peaks, of which the lowest in energy and the most prominent are 1.3 at 3.2 eV, 8.8 at 4.6 eV, 3.9 at 6.9 eV and 3.5 at 8.2 eV.", "Sunlight (AM1.5G) offers 2.6 mA/cm² above the band gap of 2.87 eV, of which a film 500 nm thick on a mirror, with no reflection at its front, absorbs 1.8 by direct transitions. With only the radiative loss of a perfect absorber with that gap, a film's efficiency would be 4.2%.", "Spin–orbit coupling, which is left out, narrows the least direct gap by 0.10 eV, and may move the onsets by as much."]}, "run_times": {"this_property": ["HSE06 single point with band energies (16 atoms, 60 k-points, bands at 6 k-points): 26 s on 16 vCPUs (AMD EPYC).", "r²SCAN single point with independent-particle optics (16 atoms, 100 k-points, 106 bands, k·p interpolation between the k-points): 83 s on 4 vCPUs (Intel Xeon).", "r²SCAN single point with independent-particle optics (16 atoms, 100 k-points, 1 k-point for the optics, 33 empty bands): 40 s on 4 vCPUs (Intel Xeon).", "Together these used 15 vCPU-minutes."]}}